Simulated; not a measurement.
{"formula": "LiBaF3", "space_group": "Pm-3m", "property": "Bader charges", "method": {"name": "r²SCAN, with Bader's analysis of the density", "program": "our DFT code", "known_error": "In our tests on over 100 crystals, our DFT code's and VASP's mean charges of an element differed by 0.01 e in the median, and by about 0.3 e at most, in perchlorates, where our DFT code's match a calculation with all the electrons."}, "notes": ["A Bader charge is not an oxidation state: in a salt it's usually smaller, and in an alloy it also counts how the atoms share the space.", "Our own script averages the atoms' charges, and gives any maximum of the density on a bond between two like atoms of a non-metal or metalloid to those atoms.", "The remaining notes are on the crystal's structure and ground state.", "The gap of a halide in r²SCAN is typically 25 to 35% too narrow, by our tests."], "values": {"mean_charges_e": {"Li": 0.91, "Ba": 1.71, "F": -0.87}, "mean_basin_volumes_Å3": {"Li": 2.7, "Ba": 21.6, "F": 12.9}}, "structure": {"cell": {"a": 3.982}, "sites": [["Li", "1a", 0, 0, 0], ["Ba", "1b", 0.5, 0.5, 0.5], ["F", "3d", 0.5, 0, 0]], "relaxed_in": "r²SCAN", "starting_structure": "a calculated one from the Materials Project"}, "ground_state": {"method": "r²SCAN", "program": "our DFT code", "energy_above_hull_meV_per_atom": 0, "magnetic_order": "none"}, "run_times": {"this_property": ["Our DFT code, r²SCAN single point with Bader charges (5 atoms, 686 k-points): 3 s on 4 vCPUs (AMD EPYC)."]}}